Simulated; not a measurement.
{"film": "amorphous In–Ga oxide (In:Ga = 1:1)", "defect": "one added Cl", "series": "Added Cl atoms in amorphous In–Ga oxide (In:Ga = 1:1), from site to site", "method": "Plane-wave PAW DFT in our DFT code, at the one k-point (¼, ¼, ¼) and at the film's own fixed lattice. r²SCAN found the structures, with the middle of a smooth cutoff at 330 eV in the searches and then at 540 eV. HSE06, DD-PBE0 and HISS are single points at those structures, at 510 eV. DD-PBE0 has 1/ε∞ = 0.275 of exact exchange, by the film's calculated ε∞, and HISS is a double range-separated hybrid. An even number of electrons was relaxed without spin, and then tested for a lower magnetic state in r²SCAN, but not in the hybrids. \"HSE06, relaxed\" is no single point, but has each structure converged again in HSE06. At each charge DFT relaxed starting structures about the site. Where a first round of those gave a form of the wanted sort, with an even number of electrons, a learned potential proposed more. The lowest form of that sort was taken, which needn't be the lowest in the cell. Where hops were searched, it then settled, step by step, into any lower minimum that it reaches with its charge kept, either over less than 0.2 eV or, if that minimum is no hop away, by a way no higher than its lowest hop. The film wasn't annealed about it. Only the ion Cl⁻ was searched, between the film's atoms or in the place of an O that it pushes out. The first starts lay within about 3.5 Å of the chosen O, and were followed wherever they relaxed to. A formation energy has the Fermi level at the same method's conduction edge, counts Cl from ½Cl₂ at rest, and has Kumagai and Oba's correction for a charge's images. The edges are from a 2×2×2 mesh through Γ. Electrons that spread over more than a quarter of the atoms are the band's, and give no value. Atoms' charges and spins, lengths and harmonic wavenumbers are r²SCAN's, the last with all but the defect's own atoms held. A free energy adds the ideal gases, those atoms' modes and an O₂'s spin states, less the chosen O's three modes for each O of the film that those atoms include or replace, and no other change in the film's vibrations or edges. To see whether the glass itself had relaxed, each of r²SCAN's forms was undone and relaxed, which can miss a gain. A form one hop away wasn't, and may include one. It's the end of a hop that was recorded, and others may end lower. In, Ga and Zn count as bonded to O, F or N within 2.65, 2.35 and 2.5 Å, and to Cl within 0.35 more. Two anions are bonded within 2.1 Å, or 2.3 with Cl. A metal's count of O leaves out an added O₂. Its bond to O is broken or made if it passes that length by 0.15 Å on both sides. Coordinates are in Å from the middle of the defect's anions, or from the O that has most of a lone hole, as are a form's distances to the chosen site and to other forms. The film's change leaves out any atom that is added or taken out, with its bonds.", "film's_making": "The film is modelled by 8 cubic, periodic and stoichiometric cells of 180 atoms, with no surface and no hydrogen of their own. A learned potential cooled each from a melt, at 10 K/ps from 1,900 to 700 K, at no pressure. r²SCAN relaxed the cells to zero pressure, though a cube keeps a shear stress of about 1 GPa, and aged them: it put a vacancy (neutral, and +2) or a proton at each O, or a hydride beside each metal atom, relaxed, undid that and relaxed again, and kept any form that was over 0.04 eV lower with no O–O or metal–metal bond. A wider search can still find lower ones. A sputtered or ALD film isn't made so, and its structure may differ.", "known_errors": "At 30 sites of ten such defects in three compositions, r²SCAN's search was repeated with up to twice the starts and other random shakes. Of their 55 forms, 51 kept their energy within 0.05 eV. The other four differed by 0.3 to 0.5 eV (20 to 35% of r²SCAN's mean gap), two each way, so a search can miss a lower form. In cells four times as large, relaxed again in r²SCAN at the lower cutoff and with no new search, 55 formation energies moved by 0.13 eV, and 39 levels by 0.12 (root mean squares; both about 9% of that gap). Those of charged added O, of two holes and of two trapped electrons moved by up to 0.5. At the same structures, 16 r²SCAN levels differed in VASP by 0.04 eV, and 47 formation energies by 0.08 (root mean squares; 3 and 6% of that gap).", "lab_check": "No energy or level of this defect in an amorphous film was compared with a measurement, so those and their trends with composition are unchecked. In crystals, the enthalpies of making ZnCl₂, GaCl₃ and InCl₃ from their metals' oxides and Cl₂, with O₂ given off, were compared with measured ones, at 298 K and with r²SCAN's harmonic modes. HSE06's were 0.06 eV off for each Cl (a root mean square; 25% of these small enthalpies), within our bar of 0.2 eV, r²SCAN's 28%, DD-PBE0's 24% and HISS's 9%. HSE06's changes between metals were off by 12% of the measured changes, within our bar of 50%. None has dispersion, which would lower these open crystals, so errors may cancel there. HSE06's gap of amorphous InGaZnO₄ is 21% under measured ones, and DD-PBE0's and HISS's are 8 to 9% over.", "cell": {"atoms": "In36 Ga36 O108", "side_Å": 13.21, "film's_density_g/cm³": 6.02}, "site": "cell 5, site 122, an O that was chosen at random, apart from its cell's others", "cell's_gap_eV": {"r²SCAN": 1.53, "HSE06": 2.55, "DD-PBE0": 3.49, "HISS": 3.51, "HSE06, relaxed": 2.64}, "calculated_static_permittivity_in_the_correction": 12.9, "charges": [{"charge": "−1", "starting_structures": "45", "it_is": "a chloride ion", "its_anions": [{"atom": "Cl", "its_metals_(and_how_many_O_each_has)": "In at 2.46 Å (4 O), In at 2.66 Å (4 O)", "Bader_charge_e": -0.65}], "from_the_chosen_site_Å": 3.48, "film's_change": {"furthest_move": "O by 2.81 Å", "move_over_0.5_Å": "3 O, 1 Ga and 1 In", "bonds_broken": "2 In–O and 1 Ga–O", "bonds_made": "2 In–O and 3 Ga–O"}, "atoms_within_3.5_Å_xyz": "Cl 0.00 0.00 0.00; In 1.79 -0.85 1.46; In -2.47 -0.11 0.98; O -0.61 0.73 -2.69; Ga 0.48 -0.84 -2.90; Ga 2.60 1.31 -1.13; O 3.18 -0.29 -0.11; O -2.10 1.81 1.62; O -1.56 -0.86 2.68; O 2.17 -0.18 -2.40; O 1.42 0.59 2.97; O 0.32 -2.56 -2.15; O -3.28 0.38 -0.91; In 0.84 2.45 2.29; O 2.42 2.41 0.55; O -1.62 2.83 -1.21; O 0.94 -2.53 2.21", "its_own_atoms'_wavenumbers_cm⁻¹": [275, 204, 86], "formation_energy_eV": {"r²SCAN": -0.1, "HSE06": 0.04, "DD-PBE0": -0.42, "HISS": -0.59, "HSE06, relaxed": 0.01}, "of_which_the_images'_correction_in_r²SCAN_eV": 0.11, "to_add_for_a_free_energy_eV": {"against": "1 bar of Cl₂", "100 °C": 0.33}}], "notes": ["At charge −1, this is the form into which it settled while its hops were searched, 0.44 eV under the first search's lowest in r²SCAN."], "note_on_the_runs": "A run of rough relaxations has up to four, with the time of all and the steps of the longest.", "run_times": ["rough r²SCAN relaxations of a search, in our DFT code, 15 runs (180 to 181 atoms): 92 to 2,439 s each on 4 vCPUs (AMD EPYC, Intel Xeon).", "relaxations with a learned potential, and not DFT (181 atoms): 9 s on one shared H100.", "r²SCAN relaxation and single point, in our DFT code, 3 runs (180 to 181 atoms): 227 to 322 s each on 8 vCPUs (AMD EPYC, Intel Xeon).", "single points in HSE06, DD-PBE0, HISS, with the search for lower states, in our DFT code, 2 runs (181 atoms): 47 to 71 s each on one H100.", "HSE06 relaxation and single point, in our DFT code, 2 runs (181 atoms): 25 to 31 s each on one H100.", "r²SCAN force constants by finite differences, in our DFT code, 3 runs (180 to 181 atoms): 239 to 574 s each on 8 vCPUs (AMD EPYC, Intel Xeon).", "the molecule Cl₂ in each method, with its modes, in our DFT code (2 atoms): 314 s on 8 vCPUs (Intel Xeon).", "rough r²SCAN relaxations of a search, in our DFT code (180 atoms): 52 s on 8 vCPUs (AMD EPYC).", "single points in HSE06, DD-PBE0, HISS, with the search for lower states, in our DFT code (180 atoms): 41 s on one H200.", "HSE06 relaxation and single point, in our DFT code (180 atoms): 33 s on one H200.", "single points in r²SCAN, HSE06, DD-PBE0, HISS, with the search for lower states, in our DFT code (180 atoms): 144 s on one H200.", "single points in HSE06, with the search for lower states, in our DFT code (180 atoms): 40 s on one H200."]}